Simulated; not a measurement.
{"formula": "BeZnSi2P4", "space_group": "I-4", "property": "point defect", "of": {"defect": "Ce on Zn's site"}, "method": {"name": "r²SCAN supercell at one k-point, searched from several starting structures in PBEsol, corrected for its size, and set against HSE06's band edges", "program": "VASP 6.6.1, with our DFT code for the band edges and the permittivity, and pydefect 0.10.1 for the correction", "known_error": "Levels of a 4f shell weren't checked against measurement, but in r²SCAN Eu's lay 1.1 and 2.9 eV nearer the valence band, in two crystals, than an empirical model of spectra puts them; formation energies were 0.5 eV off for Schottky and Frenkel pairs, nearly all in halides, and a like calculation of neutral oxygen vacancies was 0.8 eV off."}, "notes": ["Charges from +2 to −4 were calculated, in a supercell of 48 atoms whose images lie 9.8 Å apart. There, at one mean-value k-point, away from Γ, VASP relaxed 30 defect structures with PBEsol, and then, with r²SCAN, the best at each charge that the defect held. A relaxation stops, often at its first step in the second functional, once it is predicted to gain under 4 meV more in the first or 8 meV in the second, and that gain is counted. One that runs out of steps may have up to 50 meV left. The size correction (after Kumagai and Oba) uses a static permittivity of 10.5 to 10.8 by axis.", "The remaining notes are on the crystal's structure and ground state.", "The gap in r²SCAN is typically 20 to 30% too narrow, by our tests."], "caution": "Some of these results are doubtful; see the notes after them.", "values": {"host_band_gap_eV": 1.97, "stable_charges": [2, 1, 0], "transition_levels": [{"charges": "+2/+1", "above_valence_band_eV": 0.11, "below_conduction_band_eV": 1.86}, {"charges": "+1/0", "above_valence_band_eV": 1.74, "below_conduction_band_eV": 0.23}], "formation_energy_with_fermi_level_at_valence_band_top_eV": {"+2": 2.06, "+1": 2.17, "0": 3.9, "-1": 5.96, "-2": 8.39}, "formation_energy_with_fermi_level_in_mid_gap_eV": 3.15, "growth_for_these_energies": {"favours_the_defect": "most", "chemical_potentials_from_elements_at_0_K_eV": {"Ce": -3.35, "Zn": -1.06}, "in_equilibrium_with": ["the phases into which the crystal would decompose, in its place", "solid ZnSiP₂ from the Materials Project", "solid CeP from the Materials Project", "solid SiP from the Materials Project"]}, "unpaired_electrons": {"+2": 0, "+1": 1, "0": 2}, "capture_of_a_carrier": {"charge_before": 0, "captures": "hole", "zero_phonon_line_eV": 1.74, "relaxation_energy_eV": 0.3, "mean_phonon_energy_meV": 22, "huang_rhys_factor": null, "classical_barrier_to_nonradiative_capture_eV": 1.76, "emission_peak_if_radiative_eV": 1.44, "emission_width_at_300_K_eV": 0.3}}, "structure": {"cell": {"a": 5.242, "c": 10.356}, "sites": [["Be", "2a", 0, 0, 0], ["Zn", "2c", 0, 0.5, 0.25], ["Si", "2b", 0, 0, 0.5], ["Si", "2d", 0, 0.5, 0.75], ["P", "8g", 0.2372, 0.2519, 0.8803]], "relaxed_in": "r²SCAN", "starting_structure": "a calculated one from the Open Quantum Materials Database"}, "ground_state": {"method": "r²SCAN", "program": "our DFT code", "energy_above_hull_meV_per_atom": 10, "magnetic_order": "none"}, "notes_on_the_results": {"notes": ["Aligned by the mean electrostatic potential, HSE06's valence-band top lies 0.33 eV below r²SCAN's, and its conduction-band bottom 0.07 eV above r²SCAN's, whose gap is 1.58 eV with the supercell's settings. Unless it is said below, a deep level stays put while those edges move, so its depth changes by that edge's shift.", "No negative state was found to be stable in the gap (though the crossing (0/−1) lies only 0.09 eV inside the conduction band).", "At a charge of +2, it has 4 P at 2.57 to 2.99 Å and 1 Be at 3.09 Å, where Zn had 4 P at 2.34 Å, and lies 0.9 Å off the site. At a charge of +1, with one unpaired electron and 97% of the atoms' spin on one Ce, it has 4 P at 2.61 to 3.00 Å, 1 Be at 3.13 Å and 1 Si at 3.18 Å, where Zn had 4 P at 2.34 Å, and lies 0.8 Å off the site. At a charge of 0, with two unpaired electrons and 85% of the atoms' spin on one Ce, it has 4 P at 2.68 to 2.85 Å, where Zn had 4 P at 2.34 Å, and lies 0.7 Å off the site, and one P atom has moved 0.8 Å away from the defect's site.", "These energies put the crystal 10 meV per atom above its competing phases of other formulas, which is within the functional's error, so it is taken as level with them, which narrows the chemical potentials' range or fixes them.", "At a charge of 0 the defect can capture a hole from the valence-band top, which frees 1.74 eV. The atoms then move, by 18.0 amu^½ Å in mass-weighted distance, and give 0.30 eV to phonons, so the emission peaks at 1.44 eV. Of that relaxation, 0.06 eV is the correction for the cell's size, mostly for the ions' polarisation beyond it. The motion and its forces are only those within the cell. By the forces that set off that motion, the phonons' mean energy is 22 meV, and so the Huang–Rhys factor is 13. That makes the band 0.19 eV wide at half its height in the cold, and 0.30 eV at 300 K. The two states' parabolas cross 1.8 eV up, which is the classical barrier to capture without light. Any error in HSE06's gap passes into these energies. Stiff modes rule the phonons' mean energy, and far softer ones the atoms' motion, so that Huang–Rhys factor can't be trusted. This isn't the light of a transition within Ce's own d or f shells, which wasn't calculated. In our tests in GaN, this method's emission peaks were 0.15 to 0.9 eV too low.", "Where Ce has a partly filled d or f shell, its levels are less sure, since r²SCAN misplaces such a shell. Spin–orbit coupling is left out, though it is strong in the f shell of Ce. That near the valence-band top, and at so high a charge, (+2/+1) may not lie in the gap at all, given the error of the correction for the cell's size.", "With the Fermi level at the valence-band top, the formation energy is 11.03 eV at a charge of −3 and 14.27 eV at −4. By these runs those charges are never stable, and in a larger cell the defect may not keep them.", "The level (+2/+1) lies inside r²SCAN's own valence band, and would leave the gap if it moved with that edge to HSE06's. Each charge's spin was chosen at a k-point that splits degenerate levels, and in PBEsol unless another came close there, so a higher one may be the true one. Only the nearest neighbours are listed, so longer bonds may be left out."]}, "run_times": {"this_property": ["Our DFT code, r²SCAN single point (8 atoms, 75 k-points): 6 s on 4 vCPUs (AMD EPYC).", "Our DFT code, HSE06 single point with band energies (8 atoms, 75 k-points, bands at 4 k-points): 61 s on 16 vCPUs (AMD EPYC).", "Our DFT code, r²SCAN single point with band energies (8 atoms, 128 k-points, bands at 4 k-points): 9 s on 4 vCPUs (AMD EPYC).", "Our DFT code, r²SCAN DFPT Γ-point phonons, permittivity and Born charges with their ground state (8 atoms, 5×5×5 k-mesh, further k-points of its own for the field's response): 15 s on 16 vCPUs (AMD EPYC).", "pydefect, finite-size charge corrections, 37 runs: 2 to 3 s each on 4 vCPUs, summing to 98 s.", "Its runs, timed or not, include those on the perfect crystal, and any on an element, but not those behind its hull of competing phases."]}}